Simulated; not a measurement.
{"formula": "Mg2Mo3O8", "space_group": "P6_3mc", "property": "point defect", "of": {"defect": "interstitial H"}, "method": {"name": "DD-RSH-CAM supercell at one k-point, with the atoms held where r²SCAN left them after a search in PBEsol, and corrected for its size", "program": "VASP 6.6.1, with our DFT code for the band gap and the permittivities, and pydefect 0.10.1 for the correction", "known_error": "Hydrogen's levels were 0.13 eV from measured ones on average in eight semiconductors."}, "notes": ["Charges from +1 to −1 were calculated, in a supercell of 78 atoms whose images lie 10.0 Å apart. There, at one mean-value k-point, away from Γ, VASP relaxed twelve defect structures with PBEsol, and then, with r²SCAN, the best at each charge that the defect held. A relaxation stops, often at its first step in the second functional, once it is predicted to gain under 4 meV more in the first or 8 meV in the second, and that gain is counted. One that runs out of steps may have up to 50 meV left. The size correction (after Kumagai and Oba) uses a static permittivity of 7 to 21 by axis.", "Only its likeliest places were calculated, so a lower one may have been missed.", "The remaining notes are on the crystal's structure and ground state.", "A real form can lie above another if it is made at high pressure or temperature. DFT can also misrank two forms, as r²SCAN puts rutile above anatase, and hcp Co above bcc."], "caution": "Some of these results are doubtful; see the notes after them.", "values": {"stable_charges": null, "transition_levels": null}, "structure": {"cell": {"a": 5.752, "c": 10.338}, "sites": [["Mg", "2b", "1/3", "2/3", 0], ["Mg", "2b", "1/3", "2/3", 0.3947], ["Mo", "6c", 0.1826, 0.8174, 0.6799], ["O", "2a", 0, 0, 0.0836], ["O", "2b", "1/3", "2/3", 0.8172], ["O", "6c", 0.1688, 0.8312, 0.2729], ["O", "6c", 0.4836, 0.5164, 0.5492]], "relaxed_in": "r²SCAN", "starting_structure": "a calculated one from the Materials Project"}, "ground_state": {"method": "r²SCAN", "program": "our DFT code", "energy_above_hull_meV_per_atom": 59, "magnetic_order": "none"}, "notes_on_the_results": {"notes": ["VASP then ran DD-RSH-CAM on two of the defect's structures and on the perfect cell, with the atoms held. Those are the states that were stable in r²SCAN or might become so, and the hybrid hasn't tested any other charge. The valence-band top is the perfect cell's highest level, moved by r²SCAN's step from its k-point to the true top, and the gap of 2.3 eV is DD-RSH-CAM's by our DFT code. DD-RSH-CAM's share of exact exchange falls from 100% at short range to 14% at long range, which is the inverse of the crystal's electronic permittivity, and is half way between at 0.4 Å. Where a band edge is made of d levels whose shell isn't full, DD-RSH-CAM's gap can be far too wide: by 1 to 3 eV in the monoxides from MnO to NiO (Liu et al., 2020, J. Phys.: Condens. Matter 32, 015502). In our tests it is 0.7 eV too wide in TiO₂, whose shell is empty, and in LiCoO₂, whose cobalt has no moment, it is 6.5 eV where HSE06 gives 4.2.", "Its levels in DD-RSH-CAM aren't settled, since at a charge of 0 a carrier has a wide orbital, which in so small a cell gains up to 0.3 eV too much by exchange with itself.", "Counting from the valence-band top, the study from r²SCAN's energies, in HSE06's gap of 1.9 eV, has (+1/0) not settled.", "These further numbers aren't settled. By DD-RSH-CAM's own states, at +1 and 0, (+1/0) lies 0.44 eV below the conduction-band bottom. The energy of an electron in a wide orbital depends on the cell. At its one k-point, the perfect crystal's lowest empty level lies 0.05 eV above the conduction-band bottom, and the electron gains up to 0.27 eV by exchange with itself.", "The remaining notes are on the crystal's structure and ground state.", "The crystal lies 59 meV per atom above another structure of this formula, one from our own calculations in space group P6_3mc too but with its atoms arranged differently.", "At its size, the gap in r²SCAN is typically 20 to 40% too narrow, by our tests, and can be under half the real one."]}, "run_times": {"this_property": ["Our DFT code, r²SCAN DFPT permittivity and Born charges with their ground state (26 atoms, 108 k-points, further k-points of its own for the field's response): 36 s on 16 vCPUs (AMD EPYC).", "Our DFT code, RPA@r²SCAN dielectric matrix at one q-point with its ground state (26 atoms, 4 k-points, 1,236 empty bands, 150 eV screening cutoff): 38 s on 16 vCPUs (AMD EPYC).", "Our DFT code, DD-RSH-CAM single point (26 atoms, 75 k-points): 1.7 min on 16 vCPUs (AMD EPYC).", "Our DFT code, DD-RSH-CAM's screened stand-in single point with band energies (26 atoms, 75 k-points, bands at 2 k-points): 2.3 min on 16 vCPUs (AMD EPYC).", "Our DFT code, r²SCAN single point (26 atoms, 48 k-points): 7 s on 4 vCPUs (AMD EPYC).", "Our DFT code, HSE06 single point with band energies (26 atoms, 75 k-points, bands at 2 k-points): 2.0 min on 16 vCPUs (AMD EPYC).", "Our DFT code, r²SCAN single point with band energies (26 atoms, 75 k-points, bands at 4 k-points): 11 s on 4 vCPUs (AMD EPYC).", "Our DFT code, r²SCAN DFPT Γ-point phonons, permittivity and Born charges with their ground state (26 atoms, 108 k-points, further k-points of its own for the field's response): 1.9 min on 16 vCPUs (AMD EPYC).", "pydefect, finite-size charge corrections, 18 runs: 2 to 4 s each on 4 vCPUs (AMD EPYC), summing to 45 s.", "Its runs, timed or not, include those on the perfect crystal, and the semilocal search for the defect's structures."]}}